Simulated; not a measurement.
{"formula": "CdSiP2", "space_group": "I-42d", "property": "the electronic and static permittivities, Born charges and optical vibrations at Γ", "method": {"name": "the dielectric response, starting from the crystal as relaxed in RPBE", "program": "our DFT code", "run_in": "RPBE", "as_run": ["Our DFT code calculated the response to a field and the vibrations at Γ by perturbation theory in RPBE, for the relaxed crystal. The k-mesh may be coarse for the vibrations. It wasn't refined further, since a small error in their forces would change the static permittivity by under 4%."], "by_quantity": ["birefringence: RPBE, of the electrons alone, at long wavelengths; in size", "refractive index: RPBE, of the electrons alone, at long wavelengths"], "in_general": "Perturbation theory gives the electronic permittivity and, except in most magnets, the Born charges. Where it can't take the ground state's functional, another stands in. Harmonic vibrations give the ions' part. Against measurements, r²SCAN's electronic permittivity was typically 5% off (HSE06's 2%), at worst 31% high or 66% low, and the top frequency 3%. Across 120 crystals, r²SCAN's static permittivity was typically 4% off below 20, and 21% above. Our DFT code gives the electrons' response and force constants. A repeat uses VASP. Our own scripts take slopes where runs give only forces or Berry phases, impose symmetry and sum rules, find the modes, and apply Gonze and Lee's formulas."}, "notes": ["Our DFT code calculated the response to a field and the vibrations at Γ by perturbation theory in RPBE, for the relaxed crystal. The k-mesh may be coarse for the vibrations. It wasn't refined further, since a small error in their forces would change the static permittivity by under 4%."], "values": {"electronic_permittivity": 10.64, "static_permittivity": 13.6, "refractive_index": 3.261, "birefringence": 0.038, "lowest_optical_vibration_at_Γ_in_cm⁻¹": 66, "highest_vibration_at_Γ_without_the_longitudinal_shift_in_cm⁻¹": 448, "highest_vibration_at_Γ_with_the_longitudinal_shift_in_cm⁻¹": 473}, "structure": {"cell": {"a": 5.784, "c": 10.64}, "sites": [["Cd", "4a", 0, 0, 0], ["Si", "4b", 0, 0, 0.5], ["P", "8d", 0.2973, 0.25, 0.125]], "relaxed_in": "RPBE", "starting_structure": "a calculated one from the Open Quantum Materials Database"}, "notes_on_the_results": {"notes": ["Electronic permittivity ε∞, with the ions held: 10.72 in the plane of a and b and 10.47 along c, with a mean of 10.64. Well below the gap and above the vibrations, the mean gives a refractive index of 3.261, and the birefringence is 0.038, with the lower index for a field along c.", "Born charges in e, as means over directions: Cd +2.14 (principal values +1.79, +2.32 and +2.32), Si +2.30, P −2.22 (principal values −2.53, −2.24 and −1.90).", "Static permittivity, with the ions free and the cell held: 13.9 in the plane of a and b and 13.1 along c, with a mean of 13.6. Of the 2.98 that the ions add to the mean, 0.78 comes from the vibration at 142 cm⁻¹ (kinetic energy 37% Cd, 33% P and 30% Si), 0.74 from that at 448 cm⁻¹ (55% Si and 45% P) and 0.41 from that at 279 cm⁻¹ (85% P). The lowest vibration that adds 0.1 or more is at 102 cm⁻¹ (38% Cd, 33% Si and 29% P), and adds 0.16. The polar vibrations' mean frequency, weighted by what each adds and taken over inverse squares, is 203 cm⁻¹. That leaves out those under 102 cm⁻¹, which together add only 0.05.", "Optical vibrations at Γ, without the longitudinal shift, in cm⁻¹: 66* (×2), 82, 102*, 142* (×2), 236* (×2), 261* (×2), 276, 279*, 299, 301, 356, 414, 419* (×2), 447*, 448* (×2). Those marked * are infrared-active. The lowest one's kinetic energy is 84% Cd and 14% P, and the highest one's 55% Si and 45% P. With the field that a long polar wave brings, the highest frequency in any direction is 473 cm⁻¹."]}, "run_times": {"this_calculation": ["Our DFT code, RPBE DFPT Γ-point phonons, permittivity and Born charges with their ground state (8 atoms, 5×5×5 k-mesh, 5×5×5 k-mesh for the density and further k-points of its own for the field's response): 26 s on 16 vCPUs (AMD EPYC)."]}}